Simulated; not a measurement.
{"material": "amorphous SiO₂/largely crystalline HfO₂ with an oxide layer of 75% V and 25% Sn", "family": "dipole layers between amorphous silica and largely crystalline hafnia", "design": {"dopant": "Sn", "codopant": "V", "share": 75}, "added_cations_1e14_per_cm2": {"Sn": 1.81, "V": 5.44}, "method": "Learned potentials made this structure. NEP89 quenched the two films, and PET-MAD relaxed them, and then, with every mass set to 25 u, melted the middle of the stack at 5000 K, held it at 3200 K for 4.5 ps, cooled it to 1400 K in 9 ps and then to 100 K, and relaxed it. r²SCAN at 500 eV (PAW, Γ point, dipole correction) then relaxed it for up to 12 steps, towards 0.12 eV/Å. Atoms tagged 0 stayed where the potentials put them, and those tagged 2 moved as one body. The undoped stacks' and crystalline oxides' values were calculated beforehand in the DFT code, with the same PAW files. A threshold shift is the vacuum step of a blank, which is the same stack with a layer of HfO₂, less this stack's.", "check_against_measurements": "This method missed its check: for six elements, differences between mean shifts were 0.32 V off, where 0.25 was allowed and predicting no change gives 0.44. That supports a large change's direction, and not its size. The other quantities are unchecked. No measured shift was compared for Sn. No measured shift was compared for V.", "limits": "There is no silicon channel, gate metal or fixed charge, and the layer was put at the interface by hand. The potentials have no explicit long-range electrostatics. PET-MAD's energies favour large dipoles more than r²SCAN's do, so it probably exaggerates differences between layers. The slab's free faces can set its gap. The melt's height is fixed by an assumed volume for each oxide, which the added thickness mostly repeats.", "note": "This is one small glass. Its step scatters from glass to glass by 0.6 to 1.2 V, depending on the layer, so only the mean of many is a prediction. A state's shares are as the DFT code divides it among the atoms, and another division would give other shares.", "zero_of_the_shifts": "The blank only adds HfO₂ to HfO₂, which should shift nothing, yet its vacuum step lies 0.26 ± 0.05 V from that of the stack with no layer, for an unknown cause. So the zero of these shifts is unsure by about that much, and those from the blank were mostly more negative than the measured ones. This layer's mean shift is negative from the blank and positive from the stack with no layer, so the calculation doesn't show which way it moves a threshold.", "threshold_shift_of_all_cells_V": {"mean": -0.144, "standard_error": 0.078, "cells": 119, "mean_from_the_stack_with_no_layer": 0.134}, "r2SCAN": {"vacuum_step_hafnia_less_silica_eV": -2.271, "slab_gap_eV": 1.732, "highest_filled_state_shares": {"Si": 0.04, "O": 0.96, "Hf": 0.0, "V": 0.0, "Sn": 0.0}, "lowest_empty_state_shares": {"Si": 0.0, "O": 0.23, "Hf": 0.03, "V": 0.74, "Sn": 0.0}, "threshold_shift_V": 0.419, "largest_force_left_eV_per_angstrom": 0.089, "dopants": {"Sn": {"effective_coordination_number": 5.63, "oxygen_bond_angstrom": 2.051, "share_of_its_oxygens_on_Si": 0.17, "share_of_its_oxygens_on_Hf": 0.67}, "V": {"effective_coordination_number": 4.13, "oxygen_bond_angstrom": 1.752, "share_of_its_oxygens_on_Si": 0.04, "share_of_its_oxygens_on_Hf": 0.74}}, "Si_O_Si_bridges": 46, "oxygens_on_one_Si": 4, "O_O_bonds": 0}, "structure_from_the_learned_potentials": {"cell_angstrom": [10.5, 10.5, 30.0], "elements": "Si Si Si O O O O O Si O O O O O O O O O Si O Si O O O Si O O O O O Si O Si O O Si Si O Si Si Si O O O Si O O O Si O O Si O Si Si O O O O O O O O Si O O O Si Si O Si Si Hf O O Hf Hf O Hf O O O O O O Hf O Hf O Hf Hf O O Hf Hf O O O O Hf O O Hf O O O O Hf Hf Hf O Hf O O O O O Hf O O O O O Hf O Hf Hf O Hf O O O Hf O Hf O O O O O Hf O O O V O O O O O Sn V O V V O Sn O O O O O V O O O V O O O O", "tags": "101000110010010110110100101010110101100011110110011011010001100101011000122122212221121222221212122211121121112211112121112121221111222221211121111111111111111111111111111", "positions_angstrom": [[5.104, 9.341, 10.728], [5.356, 6.507, 5.96], [5.515, 1.576, 9.31], [4.18, 5.397, 5.799], [1.628, 4.806, 5.728], [1.114, 8.47, 7.894], [4.91, 2.413, 10.55], [4.894, 4.012, 12.572], [8.049, 5.33, 6.172], [6.78, 2.412, 8.625], [0.425, 1.855, 12.673], [6.089, 2.103, 6.108], [2.906, 4.525, 8.023], [3.161, 2.004, 12.526], [0.042, 10.028, 6.096], [8.868, 3.308, 11.788], [4.749, 6.701, 12.287], [6.75, 5.894, 5.367], [2.988, 5.58, 9.231], [5.732, 1.564, 12.982], [1.043, 8.726, 6.302], [5.559, 8.062, 9.83], [2.514, 9.02, 5.743], [9.442, 9.755, 8.428], [0.372, 1.792, 9.627], [4.476, 9.098, 7.646], [3.462, 9.23, 10.706], [7.927, 3.803, 6.68], [1.881, 10.196, 12.488], [8.487, 1.21, 6.877], [9.738, 4.283, 10.832], [1.743, 1.361, 10.4], [0.017, 8.71, 9.052], [10.486, 5.316, 11.863], [3.513, 2.834, 6.086], [1.814, 1.261, 12.041], [9.406, 1.789, 12.039], [0.571, 7.324, 5.642], [4.574, 1.642, 6.46], [4.758, 7.742, 8.48], [4.679, 2.461, 12.155], [9.622, 1.158, 10.53], [5.769, 0.119, 9.972], [8.342, 1.07, 13.025], [0.358, 5.767, 6.081], [0.257, 3.387, 9.912], [0.805, 9.278, 10.312], [5.62, 6.753, 7.543], [9.351, 6.058, 8.606], [1.62, 5.814, 10.046], [8.84, 5.018, 9.719], [4.083, 9.208, 6.066], [4.113, 5.135, 10.31], [1.423, 6.018, 11.646], [9.804, 0.37, 7.3], [9.702, 7.391, 9.426], [4.896, 7.964, 5.341], [0.142, 5.61, 7.701], [4.504, 1.344, 8.064], [5.619, 9.358, 12.247], [2.57, 5.199, 12.442], [0.369, 1.413, 8.004], [4.37, 0.25, 5.642], [4.124, 5.279, 11.938], [9.456, 5.36, 5.345], [1.664, 7.579, 12.03], [3.315, 7.041, 8.647], [1.992, 9.03, 11.37], [7.025, 1.389, 13.942], [8.207, 6.273, 7.492], [3.06, 4.377, 6.4], [7.349, 2.369, 7.089], [6.672, 2.168, 19.071], [9.882, 5.19, 24.603], [6.385, 7.997, 24.658], [2.216, 4.953, 17.532], [1.136, 9.148, 24.227], [9.884, 10.44, 24.604], [8.133, 3.898, 24.232], [2.883, 3.77, 20.975], [1.134, 7.678, 22.837], [1.132, 5.154, 22.645], [2.883, 5.191, 24.598], [2.812, 6.345, 20.988], [4.591, 1.596, 19.119], [2.884, 1.315, 23.128], [4.495, 0.809, 16.104], [8.136, 9.147, 24.232], [6.381, 2.748, 24.659], [6.383, 1.311, 23.134], [1.133, 3.898, 24.226], [8.131, 2.427, 22.845], [6.469, 1.034, 20.856], [2.885, 6.564, 23.128], [8.098, 10.053, 20.51], [4.642, 10.404, 22.646], [6.515, 6.234, 20.973], [2.885, 8.001, 24.654], [4.639, 5.155, 22.647], [4.634, 3.898, 24.229], [8.485, 3.369, 19.027], [5.129, 6.174, 14.961], [2.911, 7.834, 19.306], [8.134, 7.677, 22.842], [6.773, 0.067, 14.962], [8.288, 8.734, 18.923], [8.133, 5.151, 22.648], [6.573, 4.489, 15.495], [8.121, 4.866, 20.497], [1.11, 10.164, 20.538], [4.636, 7.679, 22.84], [9.882, 1.312, 23.131], [2.851, 9.051, 20.912], [9.988, 3.587, 20.868], [9.977, 6.237, 20.888], [2.798, 1.041, 20.907], [8.133, 10.402, 22.649], [4.561, 10.324, 20.376], [6.383, 5.188, 24.606], [1.093, 8.837, 18.967], [6.273, 9.032, 20.402], [9.885, 9.021, 20.816], [1.132, 10.404, 22.644], [9.933, 7.584, 19.216], [9.887, 8.0, 24.655], [6.617, 7.476, 19.055], [4.637, 9.148, 24.229], [1.132, 2.427, 22.837], [1.223, 4.996, 20.59], [9.823, 6.558, 14.42], [2.824, 2.775, 17.224], [6.274, 3.822, 20.23], [6.385, 6.562, 23.132], [4.634, 2.429, 22.839], [9.883, 6.563, 23.13], [6.384, 10.438, 24.607], [2.885, 10.441, 24.597], [4.715, 8.663, 15.314], [2.882, 2.75, 24.652], [6.031, 8.415, 17.23], [4.614, 5.126, 20.496], [8.489, 1.048, 19.137], [9.884, 2.75, 24.656], [8.225, 6.205, 19.043], [4.44, 2.5, 16.586], [0.867, 1.343, 19.176], [3.774, 4.442, 18.763], [4.507, 3.543, 15.322], [7.167, 2.684, 14.874], [1.362, 6.27, 18.888], [5.437, 7.954, 13.59], [4.93, 7.044, 16.436], [7.297, 7.842, 14.261], [9.859, 2.248, 19.7], [9.841, 5.903, 16.021], [1.132, 3.776, 18.908], [2.782, 2.499, 19.393], [7.328, 5.185, 13.782], [4.701, 6.842, 19.383], [6.489, 0.397, 17.641], [8.242, 6.946, 11.927], [8.422, 4.989, 16.253], [5.816, 10.107, 16.357], [3.324, 6.717, 17.081], [0.776, 4.941, 16.146], [5.946, 3.074, 17.309], [8.249, 6.619, 13.476], [9.937, 7.15, 17.145], [9.856, 1.058, 21.065], [4.01, 9.398, 18.713], [6.025, 5.966, 17.221]]}, "structure_after_r2SCAN": {"cell_angstrom": [10.5, 10.5, 30.0], "elements": "Si Si Si O O O O O Si O O O O O O O O O Si O Si O O O Si O O O O O Si O Si O O Si Si O Si Si Si O O O Si O O O Si O O Si O Si Si O O O O O O O O Si O O O Si Si O Si Si Hf O O Hf Hf O Hf O O O O O O Hf O Hf O Hf Hf O O Hf Hf O O O O Hf O O Hf O O O O Hf Hf Hf O Hf O O O O O Hf O O O O O Hf O Hf Hf O Hf O O O Hf O Hf O O O O O Hf O O O V O O O O O Sn V O V V O Sn O O O O O V O O O V O O O O", "tags": "101000110010010110110100101010110101100011110110011011010001100101011000122122212221121222221212122211121121112211112121112121221111222221211121111111111111111111111111111", "positions_angstrom": [[5.129, 9.341, 10.714], [5.356, 6.507, 5.96], [5.528, 1.57, 9.297], [4.18, 5.397, 5.799], [1.628, 4.806, 5.728], [1.114, 8.47, 7.894], [4.957, 2.412, 10.547], [4.959, 4.028, 12.56], [8.049, 5.33, 6.172], [6.78, 2.412, 8.625], [0.537, 1.906, 12.649], [6.089, 2.103, 6.108], [2.906, 4.525, 8.023], [3.271, 1.966, 12.534], [0.042, 10.028, 6.096], [8.94, 3.288, 11.769], [4.814, 6.706, 12.32], [6.75, 5.894, 5.367], [3.006, 5.577, 9.229], [5.866, 1.614, 12.974], [1.043, 8.726, 6.302], [5.563, 8.049, 9.831], [2.514, 9.02, 5.743], [9.442, 9.755, 8.428], [0.449, 1.797, 9.612], [4.476, 9.098, 7.646], [3.489, 9.238, 10.722], [7.927, 3.803, 6.68], [1.898, 10.205, 12.479], [8.487, 1.21, 6.877], [9.801, 4.279, 10.821], [1.833, 1.377, 10.381], [0.017, 8.71, 9.052], [10.53, 5.305, 11.882], [3.513, 2.834, 6.086], [1.907, 1.268, 12.023], [9.524, 1.792, 12.016], [0.571, 7.324, 5.642], [4.574, 1.642, 6.46], [4.758, 7.742, 8.48], [4.77, 2.471, 12.149], [9.727, 1.143, 10.524], [5.788, 0.111, 9.949], [8.48, 1.039, 12.99], [0.358, 5.767, 6.081], [0.326, 3.392, 9.906], [0.826, 9.27, 10.308], [5.62, 6.753, 7.543], [9.351, 6.058, 8.606], [1.645, 5.8, 10.061], [8.878, 5.013, 9.733], [4.083, 9.208, 6.066], [4.145, 5.156, 10.306], [1.47, 6.017, 11.656], [9.804, 0.37, 7.3], [9.706, 7.391, 9.422], [4.896, 7.964, 5.341], [0.142, 5.61, 7.701], [4.504, 1.344, 8.064], [5.683, 9.369, 12.224], [2.63, 5.214, 12.449], [0.369, 1.413, 8.004], [4.37, 0.25, 5.642], [4.182, 5.294, 11.933], [9.456, 5.36, 5.345], [1.693, 7.582, 12.034], [3.315, 7.041, 8.647], [2.013, 9.032, 11.369], [7.189, 1.443, 13.888], [8.207, 6.273, 7.492], [3.06, 4.377, 6.4], [7.349, 2.369, 7.089], [7.01, 2.289, 19.0], [10.218, 5.293, 24.54], [6.721, 8.1, 24.595], [2.507, 5.033, 17.461], [1.471, 9.251, 24.164], [10.22, 10.543, 24.541], [8.468, 4.0, 24.169], [3.215, 3.879, 20.934], [1.47, 7.781, 22.774], [1.468, 5.257, 22.582], [3.218, 5.293, 24.536], [3.134, 6.457, 20.926], [4.916, 1.71, 19.084], [3.22, 1.418, 23.066], [4.746, 0.882, 16.088], [8.471, 9.25, 24.169], [6.716, 2.85, 24.596], [6.718, 1.414, 23.071], [1.469, 4.001, 24.164], [8.467, 2.53, 22.782], [6.816, 1.147, 20.783], [3.22, 6.667, 23.066], [8.445, 10.183, 20.442], [4.978, 10.506, 22.583], [6.845, 6.334, 20.917], [3.22, 8.103, 24.591], [4.975, 5.258, 22.584], [4.97, 4.001, 24.166], [8.813, 3.497, 18.97], [5.444, 6.233, 14.917], [3.236, 7.933, 19.243], [8.47, 7.78, 22.78], [6.977, 0.147, 14.942], [8.612, 8.858, 18.872], [8.468, 5.254, 22.586], [6.878, 4.582, 15.385], [8.44, 4.985, 20.434], [1.439, 10.267, 20.473], [4.972, 7.782, 22.778], [10.217, 1.415, 23.069], [3.195, 9.167, 20.841], [10.308, 3.68, 20.828], [10.306, 6.336, 20.822], [3.126, 1.156, 20.848], [8.469, 10.505, 22.586], [4.898, 10.428, 20.306], [6.719, 5.291, 24.543], [1.428, 8.932, 18.916], [6.609, 9.149, 20.37], [10.219, 9.126, 20.75], [1.468, 10.506, 22.582], [10.256, 7.698, 19.147], [10.222, 8.103, 24.592], [6.944, 7.608, 19.037], [4.973, 9.251, 24.167], [1.467, 2.53, 22.775], [1.551, 5.111, 20.534], [10.09, 6.734, 14.348], [3.128, 2.861, 17.2], [6.597, 3.935, 20.157], [6.721, 6.665, 23.07], [4.97, 2.532, 22.776], [10.219, 6.666, 23.068], [6.72, 10.541, 24.545], [3.221, 10.544, 24.534], [4.988, 8.703, 15.288], [3.217, 2.853, 24.59], [6.335, 8.441, 17.187], [4.934, 5.223, 20.431], [8.85, 1.178, 19.062], [10.22, 2.853, 24.593], [8.541, 6.324, 18.99], [4.741, 2.579, 16.551], [1.204, 1.431, 19.124], [4.064, 4.552, 18.719], [4.798, 3.628, 15.294], [7.399, 2.761, 14.781], [1.684, 6.355, 18.824], [5.646, 7.954, 13.545], [5.252, 7.086, 16.423], [7.523, 7.912, 14.176], [10.212, 2.386, 19.627], [10.136, 6.042, 15.927], [1.419, 3.851, 18.88], [3.109, 2.608, 19.351], [7.585, 5.284, 13.654], [5.032, 6.944, 19.335], [6.775, 0.43, 17.608], [8.471, 7.119, 11.851], [8.724, 5.112, 16.149], [6.05, 10.164, 16.331], [3.632, 6.783, 17.045], [1.072, 5.081, 16.08], [6.267, 3.138, 17.251], [8.515, 6.727, 13.38], [10.23, 7.266, 17.081], [10.186, 1.167, 20.997], [4.36, 9.496, 18.652], [6.312, 5.969, 17.169]]}, "run_times": ["melt and quench of 2 cells with the learned potential PET-MAD, 64 runs (171 atoms): 2,137 to 6,844 s each on 4 vCPUs (AMD EPYC, Intel Xeon).", "r²SCAN relaxation, 128 runs (171 atoms): 112 to 1,856 s each on 16 vCPUs (AMD EPYC, Intel Xeon).", "HSE06 single point, 4 runs (171 atoms): 634 to 1,281 s each on 16 vCPUs (AMD EPYC, Intel Xeon)."]}